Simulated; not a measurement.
{"formula": "KZnB3O6", "space_group": "P-1", "property": "Seebeck coefficient against doping and temperature", "of": {"carriers": "electrons"}, "method": {"name": "Boltzmann equation at a constant relaxation time, on HSE06's bands with spin–orbit coupling, as our own script fitted them to its levels and r²SCAN's", "program": "The DFT code and BoltzTraP2 26.3.1", "known_error": "In our only tests with gaps over 1 eV in r²SCAN, on three oxides and TiCoSb, whose gaps reach 2.2 eV, it fell short of all 14 measured coefficients, typically by a third."}, "notes": ["BoltzTraP2 interpolated the bands from 365 k-points that symmetry leaves distinct, and misses further points near the edges by about 2 meV.", "Each mass is that of one parabolic band with as many electrons and the same conductivity or Seebeck coefficient.", "The values without an axis are for grains of all orientations side by side. In so low a symmetry the axes are the conductivity's principal ones, which are found anew at each doping and temperature.", "While one sign of carrier conducts, the coefficient depends on how the relaxation time changes with energy, and not on its length. The second set of values has scattering in proportion to the density of states, which in doped crystals missed measurements by more, nearly always falling short, and sometimes had the wrong sign.", "The highest power factor is sought among the dopings of 10¹⁷ to 10²¹ per cm³ that give the coefficient the carriers' own sign, and leave the Fermi level within 0.5 eV of the gap.", "Doping only moves the Fermi level in the static crystal's bands, which is crude at 10²¹ per cm³. Phonon drag and polarons are left out, and whether the crystal can be so doped or so heated isn't calculated.", "The remaining notes are on the crystal's structure and ground state.", "The gap in r²SCAN is typically 20 to 30% too narrow, by our tests."], "caution": "Some of these results are doubtful; see the notes after them.", "values": {"net_doping_per_cm3": [1e+18, 1e+19, 1e+20, 1e+21], "seebeck_coefficient_microvolt_per_K": {"300 K": [-425, -232, -79, null], "600 K": [-515, -319, -140, null], "900 K": [-568, -371, -184, null]}, "seebeck_coefficient_with_scattering_by_density_of_states_microvolt_per_K": {"300 K": [-376, -189, -53, null], "600 K": [-467, -272, -102, null], "900 K": [-519, -322, -140, null]}, "seebeck_coefficient_by_axis_microvolt_per_K": {"best conducting": {"300 K": [-425, -233, -80, null], "600 K": [-516, -320, -141, null], "900 K": [-570, -372, -186, null]}, "second": {"300 K": [-424, -232, -79, null], "600 K": [-514, -318, -139, null], "900 K": [-567, -370, -183, null]}, "third": {"300 K": [-425, -232, -79, null], "600 K": [-514, -318, -139, null], "900 K": [-567, -370, -183, null]}}, "conductivity_over_relaxation_time_1e18_per_ohm_m_s": {"300 K": [0.048, 0.48, 4.7, null], "600 K": [0.047, 0.47, 4.6, null], "900 K": [0.046, 0.46, 4.5, null]}, "conductivity_over_relaxation_time_by_axis_1e18_per_ohm_m_s": {"best conducting": {"300 K": [0.058, 0.58, 5.7, null], "600 K": [0.057, 0.57, 5.6, null], "900 K": [0.056, 0.56, 5.5, null]}, "second": {"300 K": [0.044, 0.44, 4.2, null], "600 K": [0.043, 0.43, 4.2, null], "900 K": [0.042, 0.42, 4.1, null]}, "third": {"300 K": [0.042, 0.41, 4.0, null], "600 K": [0.041, 0.4, 4.0, null], "900 K": [0.039, 0.39, 3.9, null]}}, "fermi_level_above_the_conduction_band_bottom_eV": {"300 K": [-0.06, 0.0, 0.13, null], "600 K": [-0.18, -0.06, 0.11, null], "900 K": [-0.32, -0.14, 0.08, null]}, "conductivity_mass_in_electron_masses": {"300 K": [0.59, 0.59, 0.61, null], "600 K": [0.6, 0.6, 0.62, null], "900 K": [0.62, 0.62, 0.63, null]}, "seebeck_mass_in_electron_masses": {"300 K": [0.59, 0.59, 0.59, null], "600 K": [0.59, 0.59, 0.59, null], "900 K": [0.59, 0.6, 0.6, null]}, "highest_power_factor_over_relaxation_time_1e10_W_per_m_K2_s": {"300 K": 3.2, "600 K": 8.9, "900 K": 16}, "doping_at_that_power_factor_per_cm3": {"300 K": 4e+19, "600 K": 1e+20, "900 K": 2e+20}, "seebeck_coefficient_at_that_power_factor_microvolt_per_K": {"300 K": -131, "600 K": -132, "900 K": -136}, "gap_of_these_bands_eV": 6.4}, "structure": {"cell": {"a": 6.737, "b": 6.927, "c": 7.058, "alpha": 63.16, "beta": 72.05, "gamma": 68.97}, "sites": [["K", "2i", 0.2413, 0.2049, 0.4212], ["Zn", "2i", 0.1733, 0.8522, 0.1284], ["B", "2i", 0.2033, 0.3165, 0.8331], ["B", "2i", 0.2555, 0.6805, 0.5662], ["B", "2i", 0.4039, 0.5055, 0.9057], ["O", "2i", 0.1292, 0.1389, 0.8815], ["O", "2i", 0.1761, 0.4931, 0.6342], ["O", "2i", 0.2198, 0.8513, 0.3798], ["O", "2i", 0.3032, 0.3276, 0.9675], ["O", "2i", 0.3585, 0.5832, 0.0841], ["O", "2i", 0.3617, 0.6862, 0.7013]], "relaxed_in": "r²SCAN", "starting_structure": "a measured one from the Crystallography Open Database"}, "ground_state": {"method": "r²SCAN", "program": "dft", "energy_above_hull_meV_per_atom": 6, "magnetic_order": "none"}, "notes_on_the_results": {"notes": ["The bands are r²SCAN's, corrected by a fit to HSE06's own levels at 40 k-points. Near the edges the fit misses a point that is left out of it by about 7 meV, on average.", "The bands have a gap of 6.40 eV, against a gap of 5.13 eV in r²SCAN with spin–orbit coupling.", "Within 0.3 eV of their bottom, the conduction bands have minima at Γ (one valley).", "A null Seebeck coefficient at one doping is where the Fermi level would lie over 0.5 eV beyond the gap, which wasn't calculated."]}, "run_times": {"this_property": ["r²SCAN+SOC single point with band energies, 7 runs (22 atoms, 48 k-points): from 17 s (bands at 10 k-points) to 64 s (bands at 86 k-points) on 16 vCPUs (AMD EPYC), summing to 4.5 min.", "Gaussian-process model of a hybrid's correction to the bands, 3 runs: 2 to 4 s each on 4 vCPUs, summing to 9 s.", "HSE06+SOC single point with band energies, 2 runs (22 atoms, 18 k-points, light settings): 1.8 min (bands at 12 k-points) and 2.2 min (bands at 18 k-points) on 16 vCPUs (AMD EPYC).", "BoltzTraP2, band interpolation and Boltzmann transport (22 atoms, 10 bands, 365 irreducible k-points): 7 s on 4 vCPUs (AMD EPYC).", "BoltzTraP2, band interpolation and search for valleys (22 atoms, 10 bands, 365 irreducible k-points): 4 s on 4 vCPUs (AMD EPYC).", "Together these used 2.3 vCPU-hours."]}}